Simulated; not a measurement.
{"formula": "EuAuAl6", "space_group": "P4/mmm", "property": "magnetic ground state among collinear orders", "method": {"name": "r²SCAN", "program": "dft", "known_error": "On compounds whose moments are Eu's in our tests, it told rightly whether a magnet has a net moment or is an antiferromagnet in 40 of 65, gave a net moment to 25 of the 51 antiferromagnets, and gave moments to all 6 that have no magnetic order. Its competing phases and elements may have used any of our builds. Put on one zero, their energies agreed within 0.13 meV per atom in nine of ten, but about one magnetic run in fifty ended in another state."}, "notes": ["The moments are spins alone, and a site's is that within a sphere whose radius is about 0.4 of its atom's shortest bond.", "The values with spin–orbit coupling rest on a further run, with no atom moved and the spins started along c. All the others leave it out.", "r²SCAN puts Eu's filled 4f levels too high, which narrows the gap of a compound of divalent Eu or closes it, and its volume can be 5% too small.", "r²SCAN can choose the wrong magnetic order in a metal."], "caution": "Some of these results are doubtful; see the notes after them.", "structure": {"cell": {"a": 4.311, "c": 8.56}, "sites": [["Eu", "1a", 0, 0, 0], ["Au", "1b", 0, 0, 0.5], ["Al", "2h", 0.5, 0.5, 0.1482], ["Al", "4i", 0, 0.5, 0.3278]], "relaxed_in": "r²SCAN", "starting_structure": "a calculated one from the Alexandria database"}, "values": {"magnetic_order": "antiferromagnetic", "kind_of_order_is_decided_in_this_method": true, "net_moment_μB_per_formula_unit": 0.0, "site_moments_μB": {"Eu": [6.85, -6.85]}, "with_spin_orbit": {"sizes_of_spin_moments_μB": {"Eu": 6.81}}, "without_it_on_the_same_k_points": {"sizes_of_spin_moments_μB": {"Eu": 6.85}}, "list_of_orders": [{"order": "the ground state's order (spins opposed in all of the Eu–Eu pairs at 4.31 Å and none at 8.56 Å)", "energy_meV_per_magnetic_atom": -7.1}, {"order": "spins opposed in none of the Eu–Eu pairs at 4.31 Å and all at 8.56 Å", "energy_meV_per_magnetic_atom": -0.8}, {"order": "parallel spins", "energy_meV_per_magnetic_atom": 0}, {"order": "spins opposed in all of the Eu–Eu pairs at 4.31 Å and all at 8.56 Å", "energy_meV_per_magnetic_atom": 0.5}]}, "ground_state": {"method": "r²SCAN", "program": "dft", "energy_above_hull_meV_per_atom": 4}, "notes_on_the_results": {"notes": ["By their coarse meshes of k-points, the list's energies can be several meV off.", "Spins are opposed in all of the Eu–Eu pairs at 4.31 Å and in none at 6.10 Å. The spins form alternating (110) layers, 3.0 Å apart.", "This is the lowest state found from seven collinear starts. The list's distances and energies, per Eu, are from rougher runs with fewer k-points, on the structure relaxed from parallel spins. With the full k-points, and relaxed only where that promised a gain, this state lies 8.5 meV per Eu below parallel spins. Relaxing this order promised next to no gain, so its structure is the one to which the parallel start relaxed. The list leaves out further states, from +7.8 up."]}}